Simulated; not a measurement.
{"formula": "CsAgBaBr4", "space_group": "P2_1/m", "property": "orbital make-up of the electronic states", "method": {"name": "r²SCAN+rVV10, with Löwdin's projections of the states", "program": "our DFT code", "known_error": "In our tests on 61 crystals, our DFT code and VASP agreed within 0.05 eV on a centre and 1 point on a share nine times in ten, but another choice of orbitals often changes a share by 10 to 60% of itself, and typically moves a centre by 0.1 eV, or by 0.3 for an early metal's d and 0.7 for a metal's p."}, "notes": ["Our DFT code projects the states on free atoms' orbitals, made orthogonal by Löwdin's method, and our own script averages over energy, so counts and shares are approximate.", "A shell's centre is the mean energy of the middle 80% of its filled states, over all its element's atoms, and its marks are the means around their 10% and 90% points. Its count includes its share of the bonds, so a formally empty shell has one too.", "Energies are from the valence-band top, and states are counted down to −12 eV, or −17 for Cs 5p, Ba 5p and Br 4p. A shell may have gaps between its marks, so its centre is a mean and needn't be a level. Weight in a distant band can pull a mark far out, and the centre too.", "The shares of the highest filled and the lowest empty state are means over any states that are degenerate with them. Those within 0.3 eV can differ, since a flatter band nearby can outweigh that state.", "The empty d shell of Ba is projected on for the shares, and not for the counts.", "The empty d shell of Cs isn't projected on, so the other atoms' shares take in part of that weight.", "The d shell of Ba is wide enough to take in part of the neighbours' states, so its weight in the filled states can be too high.", "These states are calculated without spin–orbit coupling, which would split Ba 5p, Br 4p and Cs 5p.", "The remaining notes are on the crystal's structure and ground state.", "r²SCAN+rVV10 puts Cu's and Ag's filled d levels too high, so such a compound's gap is typically 1 to 2 eV too narrow, and can close."], "caution": "Some of these results are doubtful; see the notes after them.", "structure": {"cell": {"a": 7.306, "b": 7.383, "c": 9.888, "beta": 110.47}, "sites": [["Cs", "2e", 0.2304, 0.25, 0.0562], ["Ag", "2e", 0.7707, 0.25, 0.691], ["Ba", "2e", 0.2391, 0.25, 0.5577], ["Br", "2e", 0.5677, 0.25, 0.409], ["Br", "2e", 0.5903, 0.25, 0.8753], ["Br", "4f", 0.035, 0.5146, 0.7236]], "relaxed_in": "r²SCAN+rVV10", "starting_structure": "a calculated one from the Alexandria database"}, "values": {"filled_shells": {"Cs 5p": {"electrons_per_atom": 6.0, "centre_eV": -7.39, "lower_mark_eV": -7.5, "upper_mark_eV": -7.3}, "Ag 4d": {"electrons_per_atom": 9.9, "centre_eV": -2.35, "lower_mark_eV": -3.4, "upper_mark_eV": -0.6}, "Ba 5p": {"electrons_per_atom": 6.0, "centre_eV": -12.02, "lower_mark_eV": -12.5, "upper_mark_eV": -11.9}, "Br 4p": {"electrons_per_atom": 5.7, "centre_eV": -1.93, "lower_mark_eV": -3.3, "upper_mark_eV": -0.6}}, "shares_within_0.3_eV_of_the_valence_band_top_percent": {"Br 4p": 71, "Ag 4d": 27, "Ba 5d": 1, "the rest": 2}, "shares_within_0.3_eV_of_the_conduction_band_bottom_percent": {"Br 4p": 11, "Ba 5d": 7, "the rest": 81}, "shares_of_the_highest_filled_state_percent": {"Br 4p": 73, "Ag 4d": 25, "Ba 5d": 1, "the rest": 1}, "shares_of_the_lowest_empty_state_percent": {"Br 4p": 8, "Ba 5d": 5, "the rest": 86}}, "ground_state": {"method": "r²SCAN+rVV10", "program": "our DFT code", "energy_above_hull_meV_per_atom": 38, "magnetic_order": "none"}, "notes_on_the_results": {"notes": ["The highest energy at which Cs 5p holds most of the states is −7.28 eV, and the next band begins 3.60 eV above that. The highest energy at which Ba 5p holds most of the states is −11.83 eV, and the next band begins 4.35 eV above that.", "The rest of the states lies in shells that aren't named, such as most elements' outer s, or in no orbital, as between the atoms. At the conduction-band bottom it is so large that the named shells are a poor description. Most metals' empty p shells aren't projected on, so their neighbours' counts and shares take in part of that weight."]}, "run_times": {"this_property": ["Our DFT code, r²SCAN+rVV10 single point with density of states, 2 runs (14 atoms, 48 k-points, 384-point k-mesh for the density of states): 51 to 76 s each on 16 vCPUs (Intel Xeon).", "Of these, the runs added for the analysis of the shells (methods run: r²SCAN+rVV10) used 14 vCPU-minutes.", "Of these, the runs added for the analysis of the band edges (methods run: r²SCAN+rVV10) used 20 vCPU-minutes.", "A calculation may also rest on runs that weren't added for it."]}}